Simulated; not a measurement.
{"formula": "Hf3Ti3GaSb2", "space_group": "P-62m", "property": "Mössbauer parameters", "of": {"nucleus": "121Sb"}, "method": {"name": "r²SCAN", "program": "dft", "known_error": "In our tests its isomer shifts missed 16 measured ones by 0.5 mm/s on average, and its quadrupole couplings missed 83 measured ones of various elements, three of them Sb's, by 10% in the median."}, "notes": ["The parameters are for atoms at rest. Velocities are for the γ ray of 37.13 keV. The coupling is eQVzz, for the ground level's tabulated quadrupole moment Q of −543 mb (Stone, IAEA, INDC(NDS)-0833, 2021).", "The isomer shift is against InSb, from the density at the nucleus by a straight line that is fitted to the measured shifts of 16 sites. In our tests that line put InSb itself at +0.47 mm/s, and not at zero. How well it ranks similar crystals hasn't been tested.", "Spin–orbit coupling is left out, which can move the gradients at and beside Hf and Sb. In our tests it moved some heavy elements' by next to nothing, and Bi's in Bi₂Se₃ by over half."], "structure": {"cell": {"a": 7.208, "c": 3.89}, "sites": [["Hf", "3f", 0.3964, 0, 0], ["Ti", "3g", 0.7658, 0, 0.5], ["Ga", "1a", 0, 0, 0], ["Sb", "2d", "1/3", "2/3", 0.5]], "relaxed_in": "r²SCAN", "starting_structure": "a calculated one from the Open Quantum Materials Database"}, "values": {"sites": {"Sb": {"isomer_shift_mm_per_s": 2.58, "quadrupole_coupling_mm_per_s": 0.09, "Vzz_1e21_V_per_m2": -0.21, "asymmetry": 0, "Vzz_axis": "along c"}}}, "ground_state": {"method": "r²SCAN", "program": "dft", "energy_above_hull_meV_per_atom": 0, "magnetic_order": "none"}, "notes_on_the_results": {"notes": ["By Löwdin's projections, Sb's valence shell holds 1.43 s and 3.80 p electrons, of which the p orbital along the axis of Vzz holds 1.26 electrons, and the two across it 1.27 each on average. These counts move charge from anions to cations, so they compare only between sites with like neighbours, and to about 0.03 electron. In our tests an imbalance of under 0.2 electron followed the gradient poorly. In a few test crystals an s electron was worth about −19 mm/s of shift, and a p electron +1."]}, "run_times": {"this_property": ["r²SCAN single point with electric field gradients (9 atoms, 3,024 k-points): 39 s on 16 vCPUs (AMD EPYC).", "r²SCAN single point with electric field gradients (9 atoms, 1,296 k-points): 55 s on 4 vCPUs (AMD EPYC).", "r²SCAN single point (9 atoms, 637 k-points): 44 s on 4 vCPUs (AMD EPYC).", "Together these used 17 vCPU-minutes."]}}